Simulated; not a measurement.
{"formula": "Gd(OH)S", "space_group": "P2_1/m", "property": "Bader charges", "method": {"name": "r²SCAN, with Bader's analysis of the density", "program": "our DFT code", "known_error": "In our tests on over 100 crystals, our DFT code's and VASP's mean charges of an element differed by 0.01 e in the median, and by about 0.3 e at most, in perchlorates, where our DFT code's match a calculation with all the electrons."}, "notes": ["A Bader charge is not an oxidation state: in a salt it's usually smaller, and in an alloy it also counts how the atoms share the space.", "Our own script averages the atoms' charges, and gives any maximum of the density on a bond between two like atoms of a non-metal or metalloid to those atoms.", "The remaining notes are on the crystal's structure and ground state.", "The gap in r²SCAN is typically 20 to 30% too narrow, by our tests.", "r²SCAN can choose the wrong magnetic order, or give one to a crystal that really has none."], "values": {"mean_charges_e": {"Gd": 2.08, "O": -1.33, "H": 0.59, "S": -1.33}, "mean_basin_volumes_Å3": {"Gd": 15.8, "O": 15.0, "H": 2.7, "S": 30.9}}, "structure": {"cell": {"a": 5.504, "b": 3.983, "c": 6.416, "beta": 113.61}, "sites": [["Gd", "2e", 0.1498, 0.25, 0.2865], ["O", "2e", 0.8178, 0.25, 0.9101], ["H", "2e", 0.6356, 0.25, 0.8955], ["S", "2e", 0.6939, 0.25, 0.3697]], "relaxed_in": "r²SCAN", "starting_structure": "a calculated one, made by putting other elements into a structure from the Materials Project or the Crystallography Open Database and relaxing it with the learned potential PET-OMat"}, "ground_state": {"method": "r²SCAN", "program": "our DFT code", "energy_above_hull_meV_per_atom": 0, "magnetic_order": "antiferromagnetic"}, "run_times": {"this_property": ["Our DFT code, r²SCAN single point with Bader charges (16 atoms, 150 k-points, spin-polarised): 38 s on 16 vCPUs (Intel Xeon)."]}}